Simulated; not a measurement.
{"material": "amorphous Hf₂Si₂O₅N₂", "defect": "N in place of O", "method": "These results are calculated by density functional theory, in the hybrid HSE06 unless a key names another functional. The film is modelled by 6 periodic cells, with no surface, which were chosen from 12 for a low energy, a wide gap and few dangling bonds. First the learned potential PET-MAD-S 1.6 quenched them from the melt at about 70 K/ps, with springs to keep hot anions from pairing. r²SCAN then aged each by keeping whichever of over 100 local disturbances lowered it, and r²SCAN+rVV10 relaxed it to zero stress. Plain r²SCAN then relaxed its atoms once more. Each site is a random O atom of a cell. The film only relaxes about the defect, and isn't melted or annealed with it, so an impurity that was there during growth may be bonded otherwise. Our plane-wave PAW DFT code relaxed each charge at fixed volume and spin, first in r²SCAN (500 eV) from distorted starts and from the neighbouring charges' structures, and then in HSE06 (450 eV) from the best of those, at Γ. Spin–orbit coupling and zero-point motion are left out. Charged cells have Kumagai and Oba's correction, and vertical levels that of Gake et al., both in our own code, with the film's dielectric constants from perturbation theory in r²SCAN, at Γ in one to three of its cells.", "known_error": "In our tests, mostly on vacancies, H and main-group guests in oxides and nitrides, a site's thermodynamic level in HSE06 moved by 0.05 eV in VASP at the same structures (root mean square), by 0.2 in a cell four times as large, and by 0.2 with 60% more starts, which moved a mean of six sites by 0.1. Most hardly moved, and a few by 1 eV or more. Those starts moved HSE06's vertical levels by 0.4 eV, and formation energies in both HSE06 and r²SCAN by 0.2, apart from two sites in Si₃N₄. Where we compared them, HSE06's gaps of such cells lay from about 1.5 eV under measured ones (SiO₂ and AlN) to about 1 over (Nb₂O₅), so whether a level near an edge is in a real film's gap isn't settled.", "check_against_measurements": "We found no measured level of an identified defect in an amorphous nitride. In HSE06, eleven vertical levels in amorphous oxides were 0.9 eV from measured absorption, photoemission and detrapping energies (root mean square), which misses our bar of 0.6, though an absorption also has the attraction that these leave out. The error in a change was 1.2 eV, against 2.1 for predicting none. HSE06's thermodynamic levels in two silicate glasses failed against redox potentials in melts: under 80% of pairs were in order, and changes were worse than predicting none. A melt compensates each charge and these cells don't, and the errors follow the defect's charge, by about 1 eV for each unit.", "definitions": "A level is the Fermi level at which two relaxed charges are equal in energy, whatever barrier lies between them. A vertical level keeps the atoms of its first charge, and has no attraction between electron and hole. Each method's edges are its own highest filled and lowest empty levels of the same cell with nothing added. They can be tail states, and they and the film's own traps can lie on the miscoordinated atoms that a fast quench leaves. U is the level at which a charge gains an electron less that at which it loses one. It is given only at sites where every carrier is on or beside the defect, so its mean needn't be the difference of the mean levels. A carrier counts as spread if under about half of it lies in a sphere of 15 atoms' volume. So small a cell can't hold a shallow, hydrogen-like state. A state with no unpaired electron is spin-restricted. Each method has its own state of each charge, which is the lowest that it found, except that one with a spread carrier has to be 0.7 eV lower to count, and one with a carrier trapped elsewhere 0.5 eV. Charges that weren't tried can be lower, as the film itself can trap further carriers. A bond is any contact within 0.45 Å of the covalent radii's sum that no third atom bridges at over 80°. Formation energies have the Fermi level at the method's own valence edge, and exchange atoms with N₂ molecules and O₂ molecules. They leave out what the glass itself gained, where undoing the defect shows a gain. An atom's spin or share is that in its Voronoi cell.", "charges_tried": ["+1", "0", "−1"], "site": "1 of 6", "place_angstrom": [2.5, 11.21, 5.72], "bonds_of_the_O_that_was_there_in_r2scan": "Si at 1.67, Si at 1.67 Å", "the_host_cells_atoms_by_number_of_bonds_in_r2scan": {"Hf": {"5": 2, "6": 12, "7": 4, "8": 2}, "N": {"3": 13, "4": 7}, "O": {"2": 14, "3": 32, "4": 4}, "Si": {"4": 19, "5": 1}}, "structure_before_relaxing_made_from_the_r2scan_host": {"lattice_angstrom": [[10.863, -0.011, -0.057], [-0.015, 11.334, -0.1], [-0.055, -0.101, 10.907]], "positions_angstrom": {"Hf1": [5.56, 5.99, 1.09], "Hf2": [10.49, 3.2, 0.88], "Hf3": [9.52, 10.22, 4.13], "Hf4": [1.74, 9.05, 3.22], "Hf5": [0.62, 1.36, 3.34], "Hf6": [0.44, 8.53, 8.6], "Hf7": [5.23, 2.88, 7.37], "Hf8": [8.93, 10.75, 7.78], "Hf9": [5.59, 2.89, 0.11], "Hf10": [8.07, 7.49, 9.51], "Hf11": [2.62, 6.98, -0.05], "Hf12": [9.38, 11.02, 0.49], "Hf13": [0.85, 6.94, 5.87], "Hf14": [4.26, 0.03, 8.98], "Hf15": [10.67, 5.39, 9.51], "Hf16": [6.47, 11.1, 5.69], "Hf17": [3.27, 2.99, 2.27], "Hf18": [4.59, 8.29, 8.82], "Hf19": [2.56, 3.46, 9.36], "Hf20": [7.2, 9.18, 2.26], "N21": [7.0, 2.75, 9.11], "N22": [5.1, 4.14, 2.03], "N23": [2.23, 5.58, 9.17], "N24": [4.67, 9.85, 10.13], "N25": [9.68, 6.85, 2.06], "N26": [2.04, 5.26, 6.29], "N27": [10.22, 7.36, 10.27], "N28": [6.91, 11.38, 7.78], "N29": [9.02, 3.53, 5.25], "N30": [5.99, 0.71, 10.44], "N31": [1.25, 2.93, 7.61], "N32": [9.37, 4.76, 0.18], "N33": [6.93, 4.03, 6.92], "N34": [4.03, 9.88, 7.51], "N35": [10.29, 5.86, 4.64], "N36": [5.71, 10.43, 1.79], "N37": [9.92, 0.91, 4.51], "N38": [3.99, 7.01, 7.16], "N39": [10.77, 8.49, 4.27], "N40": [1.44, 8.73, 6.78], "O41": [5.97, 8.06, 5.44], "O42": [4.52, 6.98, 10.51], "O43": [7.49, 5.12, 2.25], "O44": [2.63, 1.54, 3.88], "O45": [8.59, 0.45, 9.8], "O46": [7.48, 9.78, 0.13], "O47": [3.98, 4.35, 7.9], "O48": [4.36, 6.35, 4.48], "O49": [6.58, 3.48, 4.19], "O50": [6.21, 7.43, 2.85], "O51": [7.31, 10.29, 3.91], "O52": [8.21, 5.63, 8.79], "O53": [10.8, 1.52, 9.41], "O54": [7.52, 6.92, 0.5], "O55": [7.28, 5.79, 4.95], "O56": [7.12, 2.6, 1.53], "O57": [4.32, 2.18, 9.01], "O58": [5.87, 4.69, 10.51], "O59": [2.36, 0.46, 9.53], "O60": [0.76, 3.68, 10.27], "O61": [2.21, 8.35, 9.6], "O62": [3.27, 2.7, 5.91], "O63": [0.99, 5.91, 0.66], "O64": [4.84, 1.06, 6.47], "O65": [6.5, 8.06, 8.6], "O66": [8.31, 7.91, 4.08], "O67": [3.19, 10.23, 2.58], "O68": [10.83, 6.69, 7.71], "O69": [9.93, 1.3, 1.49], "O70": [3.46, 3.32, 0.24], "O71": [1.38, 2.49, 1.76], "O72": [0.21, 10.65, 8.16], "O73": [9.12, 9.87, 2.11], "O74": [4.37, 1.33, 1.89], "O75": [9.16, 8.94, 8.51], "O76": [7.44, 1.4, 5.53], "O77": [3.6, 6.52, 1.88], "O78": [3.47, 8.83, 5.09], "O79": [0.75, 3.29, 4.92], "O80": [4.76, 11.59, 4.2], "O81": [8.56, 10.22, 5.97], "O82": [10.22, 3.71, 2.81], "O83": [2.68, 4.52, 3.42], "O84": [9.56, 3.7, 8.35], "O85": [0.22, 10.55, 10.66], "O86": [1.2, 8.28, 1.44], "O87": [1.98, 7.05, 3.89], "O88": [0.59, 10.74, 3.11], "O89": [9.6, 1.49, 7.09], "Si90": [9.81, 7.2, 3.74], "Si91": [3.15, 6.04, 3.4], "Si92": [1.84, 3.57, 6.14], "Si93": [4.4, 7.53, 5.61], "Si94": [0.8, 0.15, 9.53], "Si95": [2.78, 9.71, 6.39], "Si96": [9.0, 1.84, 5.51], "Si97": [4.45, 11.24, 2.57], "Si98": [10.89, 7.21, 0.93], "Si99": [6.84, 7.2, 4.36], "Si100": [6.62, 3.7, 2.58], "Si101": [10.59, 2.44, 8.05], "Si102": [8.58, 5.79, 1.21], "Si103": [3.05, 5.69, 7.61], "Si104": [5.96, 10.59, 0.13], "Si105": [7.14, 1.05, 9.25], "Si106": [7.87, 4.06, 8.36], "Si107": [10.3, 4.21, 4.35], "Si108": [3.53, 1.07, 5.26], "Si109": [7.45, 4.24, 5.35], "N110": [2.5, 11.21, 5.72]}}, "gap_in_hse06_ev": 4.63, "gap_in_r2scan_ev": 3.72, "levels": [{"charges": "+1/0", "above_valence_edge_in_hse06_ev": 1.11, "below_conduction_edge_in_hse06_ev": 3.52, "above_valence_edge_in_r2scan_ev": 0.3}, {"charges": "0/−1", "above_valence_edge_in_hse06_ev": 0.71, "below_conduction_edge_in_hse06_ev": 3.92, "above_valence_edge_in_r2scan_ev": 0.18}, {"charges": "+1/−1", "above_valence_edge_in_hse06_ev": 0.91, "below_conduction_edge_in_hse06_ev": 3.72, "above_valence_edge_in_r2scan_ev": 0.24}], "vertical_levels": [{"from_charge": "0", "to_charge": "−1", "above_valence_edge_in_hse06_ev": 2.65, "below_conduction_edge_in_hse06_ev": 1.98}], "u_by_charge_in_hse06_ev": {"0": -0.4}, "states_in_hse06": [{"charge": "+1", "unpaired_electrons": 0, "carriers": "on or beside the defect", "lowest_of_the_charges_tried_at_fermi_levels": "below 0.91 eV", "formation_energy_in_hse06_ev": 3.94, "formation_energy_in_r2scan_ev": 4.63, "correction_included_in_hse06_ev": 0.12, "bonds_of_the_added_N": "N at 1.62, Si at 1.72, Si at 1.80, Hf at 2.39 Å", "new_bonds_between_anions": ["N34–N110 at 1.62 Å"], "other_minima": [{"uncorrected_energy_over_this_in_hse06_ev": 0.35, "unpaired_electrons": 2, "carriers": "some trapped elsewhere in the film"}], "unpaired_electrons_tried_in_either_method": [0, 2], "starts": {"HSE06": 2, "r²SCAN": 17}, "largest_force_ev_per_angstrom": 0.047, "relaxed_positions_of_atoms_that_moved_over_0.15_angstrom": {"Hf5": [0.72, 1.19, 3.47], "Hf7": [5.27, 3.04, 7.34], "Hf9": [5.66, 3.08, -0.04], "Hf14": [4.16, 0.17, 8.93], "Hf17": [3.28, 3.15, 2.13], "Hf20": [7.06, 9.33, 2.28], "N30": [5.86, 0.84, 10.39], "N34": [4.21, 10.08, 7.25], "N36": [5.56, 10.62, 1.83], "O44": [2.27, 0.93, 4.64], "O46": [7.34, 9.99, 0.23], "O58": [5.9, 4.86, 10.42], "O59": [2.34, 0.49, 9.71], "O64": [5.05, 1.2, 6.56], "O67": [3.12, 10.17, 2.72], "O71": [1.39, 2.44, 1.95], "O74": [4.03, 1.4, 2.43], "O80": [4.69, 11.45, 4.44], "O82": [10.2, 3.89, 2.78], "O88": [0.47, 10.62, 3.01], "Si95": [2.76, 9.43, 6.49], "Si97": [4.33, 11.22, 2.81], "Si104": [5.83, 10.75, 0.16], "Si108": [3.6, 0.97, 5.62], "N110": [3.05, 11.1, 6.75]}}, {"charge": "0", "unpaired_electrons": 1, "carriers": "on or beside the defect", "formation_energy_in_hse06_ev": 5.05, "formation_energy_in_r2scan_ev": 4.93, "bonds_of_the_added_N": "Si at 1.73, Si at 1.73 Å", "atoms_with_most_spin": [{"atom": "N110", "spin": 0.8}, {"atom": "N34", "spin": 0.12, "from_the_added_atom_angstrom": 2.6, "bonds": "Si at 1.69, Hf at 2.04, Hf at 2.16 Å"}], "other_minima": [{"uncorrected_energy_over_this_in_hse06_ev": -0.44, "unpaired_electrons": 1, "carriers": "some trapped elsewhere in the film"}], "unpaired_electrons_tried_in_either_method": [1], "starts": {"HSE06": 2, "r²SCAN": 17}, "largest_force_ev_per_angstrom": 0.027, "relaxed_positions_of_atoms_that_moved_over_0.15_angstrom": {"N110": [2.5, 11.3, 5.93]}}, {"charge": "−1", "unpaired_electrons": 0, "lowest_of_the_charges_tried_at_fermi_levels": "above 0.91 eV", "formation_energy_in_hse06_ev": 5.76, "formation_energy_in_r2scan_ev": 5.11, "correction_included_in_hse06_ev": 0.11, "bonds_of_the_added_N": "Si at 1.73, Si at 1.75, Hf at 2.34 Å", "unpaired_electrons_tried_in_either_method": [0], "starts": {"HSE06": 1, "r²SCAN": 9}, "largest_force_ev_per_angstrom": 0.021, "relaxed_positions_of_atoms_that_moved_over_0.15_angstrom": {"Hf2": [10.55, 3.16, 1.07], "Hf5": [1.12, 1.04, 3.87], "N34": [3.9, 9.96, 7.47], "N37": [10.09, 0.89, 4.53], "O44": [3.09, 1.83, 3.95], "O60": [0.81, 3.63, 10.4], "O62": [3.32, 2.75, 6.11], "O64": [4.97, 1.13, 6.41], "O67": [3.13, 10.41, 2.6], "O69": [9.57, 1.47, 1.24], "O71": [1.31, 2.21, 2.12], "O76": [7.57, 1.38, 5.41], "O82": [10.23, 3.95, 2.83], "O83": [2.58, 4.59, 3.29], "Si95": [2.67, 9.83, 6.3], "Si108": [3.68, 1.1, 5.3], "N110": [2.36, 11.33, 5.46]}}]}